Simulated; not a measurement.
{"material": "amorphous Hf₀.₇Pr₀.₃O₁.₃₅N₀.₃₄ on GaN", "family": "amorphous insulators on GaN and silicon carbide", "design": {"channel": "GaN", "host": "Hf", "guest": "Pr", "share": 0.3, "nitrogen": 0.2}, "what": "one cell of amorphous Hf₀.₇Pr₀.₃O₁.₃₅N₀.₃₄", "formula": "Hf26Pr11N13O49", "method": "Quenched from the melt with the learned potential PET-MAD, which also gave the vibrations, and relaxed with its cell in r²SCAN (our DFT code). The gap with vibrations is from one snapshot, so its difference from the gap at rest is noisy. A gap is at Γ. It passes over one filled level for every 20 anions, and up to as many empty ones that are spread over fewer than ten atoms. The optical permittivity is from r²SCAN in VASP.", "check_against_measurements": {"summary": "Barriers for holes were compared with 18 photoemission values from three groups, mostly of simple oxides on GaN. A change of insulator within one group's values was 0.63 eV off, against 1.03 eV for predicting no change, but among the metal oxides alone it was hardly better than predicting no change. Barriers for electrons failed the same check (1.6 eV off, no better than no change), and oxynitrides, the interface's own dipole and the other properties are unchecked.", "properties": {"barrier for holes": {"bar": "missed, with an error in a change of 0.63 eV, where 0.5 was allowed and predicting no change gives 1.03", "least_change_taken_as_resolved": "0.65 eV"}}, "failed": {"barrier for electrons": "an error in a change of 1.63 eV, against a bar of 0.50 and 1.60 for predicting no change"}}, "known_limit": "Against 12 measured cases on GaN and SiC, ten of this method's conduction edges were within about 0.8 eV, as often high as low. MgO's was about 3 eV too low, and that of an oxide of Al and Ti 1.5 eV too high. So a change in the barrier for electrons between insulators was no better than predicting none. Where our DFT code holds a lanthanide's 4f shell in the core, it uses pslibrary's PAW files with an added f projector. That projector was set by agreement with VASP, so a repeat in VASP isn't wholly independent.", "caveats": ["The learned potential treated Pr as La. DFT has Pr with its 4f shell in the core, so the edges leave out any 4f levels.", "By our own rule, a cell is partly crystallised if its cations' strongest Bragg peak is over half a perfect crystal's. Glassy ones have 0.15 to 0.4 of it, and some lie between.", "The hybrid's gaps of these glasses can miss those of real films by about 2 eV either way. Silica's is 9.9 eV against a measured 8.9 (Afanas'ev and Stesmans, 2000), and MgO's barriers on GaN are 2.3 eV for holes and 0.1 for electrons, against a measured 1.2 and 2.8 (Supardan and colleagues, 2019)."], "quench_ps": 14.1, "partly_crystallised": false, "density_g_cm3": 8.593, "optical_permittivity_zz": 4.814, "gap_ev": {"r2scan": 3.466, "hse06": 4.319, "dielectric_dependent_pbe0": 4.723, "dielectric_dependent_pbe0_with_vibrations": 4.494}, "cations": {"Hf": {"anions_around": 5.885, "median_bond_angstrom": 2.102}, "Pr": {"anions_around": 7.455, "median_bond_angstrom": 2.529}}, "largest_force_left_ev_angstrom": 0.029, "structure_from_learned_potential": {"lattice_angstrom": [[11.24, 0.0, 0.0], [0.0, 11.24, 0.0], [0.0, 0.0, 11.24]], "sites_fractional": [["O", 0.8722, 0.3751, 0.8218], ["Pr", 0.9735, 0.9687, 0.6373], ["N", 0.5115, 0.9478, 0.181], ["O", 0.7771, 0.6163, 0.0432], ["Hf", 0.7502, 0.4592, 0.4489], ["Pr", 0.2172, 0.7437, 0.4726], ["N", 0.2569, 0.8324, 0.1154], ["Hf", 0.2514, 0.4132, 0.6048], ["O", 0.6181, 0.2084, 0.0424], ["O", 0.0331, 0.1169, 0.0126], ["Hf", 0.6885, 0.9705, 0.2642], ["O", 0.2537, 0.1245, 0.2408], ["O", 0.6095, 0.2069, 0.6613], ["O", 0.1837, 0.026, 0.6454], ["N", 0.4611, 0.0784, 0.4672], ["Hf", 0.9716, 0.6026, 0.5456], ["Hf", 0.6157, 0.2848, 0.1993], ["Hf", 0.9372, 0.8308, 0.3416], ["N", 0.1817, 0.8717, 0.8428], ["Hf", 0.4266, 0.0796, 0.2866], ["O", 0.763, 0.5727, 0.3086], ["O", 0.4583, 0.7318, 0.3978], ["Pr", 0.3824, 0.4716, 0.3523], ["Hf", 0.8478, 0.1816, 0.3721], ["N", 0.4329, 0.8884, 0.8846], ["O", 0.9168, 0.8315, 0.9048], ["O", 0.3912, 0.3898, 0.0162], ["O", 0.6428, 0.0527, 0.8745], ["O", 0.1598, 0.265, 0.6567], ["Pr", 0.9453, 0.312, 0.6408], ["Pr", 0.1524, 0.1575, 0.845], ["N", 0.6437, 0.8709, 0.4225], ["Hf", 0.0601, 0.3872, 0.298], ["N", 0.9933, 0.486, 0.1464], ["N", 0.1637, 0.6325, 0.9444], ["N", 0.8261, 0.5127, 0.6141], ["O", 0.8508, 0.3438, 0.0368], ["O", 0.7505, 0.9699, 0.0812], ["O", 0.9542, 0.1308, 0.7722], ["Pr", 0.1181, 0.6566, 0.1625], ["Hf", 0.0515, 0.7376, 0.8365], ["Hf", 0.3898, 0.7932, 0.2288], ["Hf", 0.7819, 0.5387, 0.7869], ["O", 0.347, 0.4505, 0.76], ["O", 0.8708, 0.7723, 0.5099], ["N", 0.6531, 0.1426, 0.3197], ["Pr", 0.4824, 0.6372, 0.7204], ["O", 0.6192, 0.5019, 0.8589], ["Hf", 0.5832, 0.6001, 0.0186], ["Hf", 0.9871, 0.4409, 0.9599], ["O", 0.6248, 0.4535, 0.1237], ["O", 0.7621, 0.9609, 0.6527], ["O", 0.0357, 0.6719, 0.3837], ["O", 0.6397, 0.7787, 0.9935], ["O", 0.143, 0.3659, 0.9237], ["O", 0.5847, 0.3975, 0.3961], ["O", 0.5499, 0.8713, 0.6478], ["Hf", 0.2878, 0.4974, 0.9191], ["Hf", 0.8267, 0.8, 0.057], ["O", 0.4003, 0.323, 0.5301], ["O", 0.7602, 0.7952, 0.2408], ["O", 0.9438, 0.4495, 0.4249], ["Hf", 0.4712, 0.8938, 0.4836], ["O", 0.9664, 0.1405, 0.5107], ["O", 0.6486, 0.6286, 0.5011], ["Pr", 0.1832, 0.1408, 0.4728], ["O", 0.2183, 0.4093, 0.202], ["Hf", 0.7133, 0.795, 0.588], ["Pr", 0.4931, 0.2543, 0.8809], ["O", 0.7646, 0.281, 0.5032], ["O", 0.3447, 0.821, 0.6114], ["O", 0.788, 0.336, 0.276], ["O", 0.0098, 0.2216, 0.2906], ["O", 0.0748, 0.9191, 0.4104], ["Pr", 0.8356, 0.1525, 0.9548], ["N", 0.4188, 0.6302, 0.9291], ["Hf", 0.5658, 0.9366, 0.9979], ["O", 0.3317, 0.9158, 0.3547], ["Hf", 0.3006, 0.7803, 0.9518], ["O", 0.3271, 0.566, 0.537], ["O", 0.6918, 0.6919, 0.7341], ["O", 0.0467, 0.7365, 0.6568], ["O", 0.5247, 0.6682, 0.1866], ["O", 0.0913, 0.4991, 0.6241], ["Hf", 0.5552, 0.239, 0.4931], ["Hf", 0.6333, 0.7012, 0.3366], ["Pr", 0.1098, 0.9935, 0.1507], ["Hf", 0.6011, 0.0371, 0.7078], ["O", 0.2791, 0.6532, 0.2894], ["Hf", 0.3198, 0.9415, 0.7394], ["O", 0.3215, 0.1677, 0.9801], ["O", 0.1883, 0.3658, 0.4295], ["N", 0.4405, 0.2627, 0.2415], ["O", 0.4226, 0.0906, 0.7465], ["O", 0.9371, 0.5886, 0.8628], ["Hf", 0.8112, 0.478, 0.1591], ["O", 0.8609, 0.0049, 0.323], ["Hf", 0.3026, 0.2715, 0.126], ["N", 0.9804, 0.8181, 0.1636]]}, "structure_after_r2scan": {"lattice_angstrom": [[11.39, 0.091, -0.096], [0.091, 10.828, -0.009], [-0.096, -0.009, 11.215]], "sites_fractional": [["O", 0.8726, 0.3631, 0.8271], ["Pr", 0.971, 0.9623, 0.6462], ["N", 0.5081, 0.9532, 0.1884], ["O", 0.7707, 0.6127, 0.0221], ["Hf", 0.7574, 0.4611, 0.4525], ["Pr", 0.21, 0.7672, 0.4808], ["N", 0.2546, 0.8399, 0.1168], ["Hf", 0.252, 0.3977, 0.6068], ["O", 0.5932, 0.1928, 0.0512], ["O", 0.0301, 0.1238, 0.0175], ["Hf", 0.6853, 0.9708, 0.2617], ["O", 0.2549, 0.1284, 0.2426], ["O", 0.6064, 0.2251, 0.6667], ["O", 0.1874, 0.9764, 0.6019], ["N", 0.4798, 0.0752, 0.4778], ["Hf", 0.9801, 0.5985, 0.5536], ["Hf", 0.6111, 0.2882, 0.2009], ["Hf", 0.9309, 0.8188, 0.332], ["N", 0.1768, 0.8928, 0.838], ["Hf", 0.4273, 0.0846, 0.2978], ["O", 0.7781, 0.5766, 0.3114], ["O", 0.4648, 0.7169, 0.3978], ["Pr", 0.3797, 0.4811, 0.3633], ["Hf", 0.8462, 0.1799, 0.3732], ["N", 0.4251, 0.9121, 0.8928], ["O", 0.91, 0.8429, 0.8957], ["O", 0.3926, 0.4092, 0.0271], ["O", 0.6399, 0.0651, 0.8656], ["O", 0.1654, 0.2403, 0.6559], ["Pr", 0.9532, 0.3072, 0.6436], ["Pr", 0.1541, 0.1495, 0.8605], ["N", 0.6482, 0.8625, 0.4196], ["Hf", 0.0603, 0.3862, 0.3012], ["N", 0.9909, 0.4837, 0.1458], ["N", 0.1672, 0.6422, 0.9469], ["N", 0.8347, 0.5142, 0.6208], ["O", 0.845, 0.3379, 0.0397], ["O", 0.7498, 0.9798, 0.0785], ["O", 0.9584, 0.1256, 0.7749], ["Pr", 0.124, 0.6542, 0.162], ["Hf", 0.0512, 0.7442, 0.8422], ["Hf", 0.3854, 0.7955, 0.2314], ["Hf", 0.7802, 0.5332, 0.7945], ["O", 0.3509, 0.4283, 0.7645], ["O", 0.88, 0.7782, 0.516], ["N", 0.6542, 0.1463, 0.3256], ["Pr", 0.4783, 0.6255, 0.7048], ["O", 0.6145, 0.4861, 0.8558], ["Hf", 0.5756, 0.6055, 0.0091], ["Hf", 0.9864, 0.4337, 0.9632], ["O", 0.627, 0.458, 0.1224], ["O", 0.7618, 0.9666, 0.6497], ["O", 0.0387, 0.6642, 0.3886], ["O", 0.6297, 0.7901, 0.9936], ["O", 0.1445, 0.3663, 0.9275], ["O", 0.5903, 0.41, 0.3909], ["O", 0.5593, 0.8668, 0.6485], ["Hf", 0.2894, 0.5017, 0.9152], ["Hf", 0.8186, 0.8029, 0.0459], ["O", 0.4102, 0.3352, 0.5286], ["O", 0.7541, 0.7906, 0.229], ["O", 0.9483, 0.4373, 0.4342], ["Hf", 0.4798, 0.8844, 0.4867], ["O", 0.9638, 0.1305, 0.5116], ["O", 0.6561, 0.6241, 0.5014], ["Pr", 0.1654, 0.1264, 0.4565], ["O", 0.2168, 0.421, 0.2082], ["Hf", 0.7202, 0.789, 0.5893], ["Pr", 0.4924, 0.2643, 0.8736], ["O", 0.7654, 0.2784, 0.5087], ["O", 0.3614, 0.8037, 0.6219], ["O", 0.7907, 0.3364, 0.2764], ["O", 0.014, 0.213, 0.294], ["O", 0.0747, 0.9186, 0.3727], ["Pr", 0.8364, 0.1481, 0.9449], ["N", 0.4158, 0.6407, 0.9091], ["Hf", 0.5593, 0.961, 0.9998], ["O", 0.3351, 0.9187, 0.3657], ["Hf", 0.2981, 0.7971, 0.9496], ["O", 0.3135, 0.5671, 0.5489], ["O", 0.6915, 0.6871, 0.738], ["O", 0.0561, 0.7352, 0.6621], ["O", 0.5158, 0.6687, 0.1783], ["O", 0.0924, 0.4829, 0.6365], ["Hf", 0.5627, 0.2482, 0.4933], ["Hf", 0.6332, 0.6931, 0.3303], ["Pr", 0.1008, 0.9943, 0.1626], ["Hf", 0.6016, 0.0444, 0.6978], ["O", 0.2733, 0.6664, 0.2997], ["Hf", 0.3217, 0.9461, 0.7287], ["O", 0.3249, 0.1793, 0.9803], ["O", 0.189, 0.3561, 0.4318], ["N", 0.4398, 0.2715, 0.2505], ["O", 0.4179, 0.098, 0.7351], ["O", 0.9411, 0.587, 0.8638], ["Hf", 0.8092, 0.4792, 0.1548], ["O", 0.8574, 0.0001, 0.3189], ["Hf", 0.3055, 0.2803, 0.1298], ["N", 0.9726, 0.8082, 0.1545]]}, "run_times": ["r²SCAN and HSE06 on the channel's crystal in our DFT code (4 atoms): 11 s on 16 vCPUs (Intel Xeon).", "melt, quench and vibrations of the glass with PET-MAD, 6 runs (99 atoms): 1,140 to 2,094 s each on 4 vCPUs (AMD EPYC).", "r²SCAN relaxation of the glass in our DFT code, 6 runs (99 atoms): 372 to 2,783 s each on 16 vCPUs (Intel Xeon).", "levels of the glass in our DFT code, once with HSE06 and twice with dielectric-dependent PBE0, 6 runs (99 atoms): 590 to 919 s each on 16 vCPUs (Intel Xeon).", "melt and quench of the insulator on the channel with PET-MAD, 10 runs (283 atoms): 913 to 1,667 s each on 16 vCPUs (AMD EPYC, Intel Xeon).", "r²SCAN relaxation of the stack in our DFT code, 10 runs (373 atoms): 559 to 2,962 s each on 16 vCPUs (Intel Xeon)."]}